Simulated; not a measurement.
{"series": "The ions of TaClₙBr3, in the gas", "what_changes": "the number of Cl ligands, n", "about": "These values are gathered from the members' own records, and the series may have further members that aren't given here. A pair of members is compared in the methods that have both. The methods disagree on it if two put it in opposite orders, each by more than any stated margin, and it's otherwise too close to tell if one is within that margin. Signs are counted likewise. A percentage is null where the mean size is within the margin. Agreement between methods doesn't show that they're right.", "quantities": [{"quantity": "the vertical ionisation energy, in eV", "methods_and_checks": ["Single points in PySCF, in a triple-zeta basis with diffuse functions (quadruple zeta for CCSD(T)), on ωB97X-D3(BJ) structures, with a shared spin–orbit shift and, unless the value is vertical, zero-point energy. A member may never have been made. The check that follows covers only the members that are marked as within it. On 24 measured vertical ionisation energies of transition metals' compounds (d⁰ and d¹⁰ halides and oxides, metallocenes and two carbonyls), ωB97M-V is off by a mean of 0.22 eV (2.3%), which passes the limit of 5% that was set beforehand, as do its trends."], "members": [{"member": "TaClBr3", "ωB97M-V": 7.46, "PBE0-D3(BJ)": 7.27, "r²SCAN-D4": 7.12, "B2GP-PLYP-D3(BJ)": 7.06, "CCSD(T)": 7.18}, {"member": "TaCl2Br3", "ωB97M-V": 10.31, "PBE0-D3(BJ)": 10.0, "r²SCAN-D4": 9.8, "B2GP-PLYP-D3(BJ)": 10.22, "CCSD(T)": 10.29}], "agreement": {"margin": 0.05, "all methods": {"on_each_member's_sign": {"agree": 2, "disagree": 0}, "on_each_pair's_order": {"agree": 1, "disagree": 0}}, "PBE0-D3(BJ) against ωB97M-V": {"on_each_member's_sign": {"agree": 2, "disagree": 0}, "on_each_pair's_order": {"agree": 1, "disagree": 0}, "mean_difference": -0.25, "mean_absolute_difference_as_percent_of_the_mean_size": 2.8, "mean_absolute_difference_in_changes_between_members_as_percent_of_their_mean_size": 4.2}, "r²SCAN-D4 against ωB97M-V": {"on_each_member's_sign": {"agree": 2, "disagree": 0}, "on_each_pair's_order": {"agree": 1, "disagree": 0}, "mean_difference": -0.425, "mean_absolute_difference_as_percent_of_the_mean_size": 4.8, "mean_absolute_difference_in_changes_between_members_as_percent_of_their_mean_size": 6.0}, "B2GP-PLYP-D3(BJ) against ωB97M-V": {"on_each_member's_sign": {"agree": 2, "disagree": 0}, "on_each_pair's_order": {"agree": 1, "disagree": 0}, "mean_difference": -0.245, "mean_absolute_difference_as_percent_of_the_mean_size": 2.8, "mean_absolute_difference_in_changes_between_members_as_percent_of_their_mean_size": 10.9}, "CCSD(T) against ωB97M-V": {"on_each_member's_sign": {"agree": 2, "disagree": 0}, "on_each_pair's_order": {"agree": 1, "disagree": 0}, "mean_difference": -0.15, "mean_absolute_difference_as_percent_of_the_mean_size": 1.7, "mean_absolute_difference_in_changes_between_members_as_percent_of_their_mean_size": 9.1}}}, {"quantity": "the adiabatic ionisation energy, in eV", "methods_and_checks": ["Single points in PySCF, in a triple-zeta basis with diffuse functions (quadruple zeta for CCSD(T)), on ωB97X-D3(BJ) structures, with a shared spin–orbit shift and, unless the value is vertical, zero-point energy. A member may never have been made. Each ion has the lowest form that any start reached. Other isomers weren't searched for, and may lie lower. The check that follows covers only the members that are marked as within it. On 23 measured adiabatic ionisation energies of transition metals' compounds (small oxides, carbonyls, Cp compounds and three monofluorides), ωB97M-V is off by a mean of 0.22 eV (2.9%), which passes the limit of 5% that was set beforehand, as do its trends."], "members": [{"member": "TaClBr3", "ωB97M-V": 7.11, "PBE0-D3(BJ)": 6.94, "r²SCAN-D4": 6.82, "B2GP-PLYP-D3(BJ)": 6.78, "CCSD(T)": 6.94}, {"member": "TaCl2Br3", "note": "TaCl2Br3⁺ has 1 new Br–Br contact at a bonding distance (2.76 Å). So this value isn't comparable with an intact ion's.", "ωB97M-V": 9.41, "PBE0-D3(BJ)": 9.28, "r²SCAN-D4": 9.27, "B2GP-PLYP-D3(BJ)": 9.37, "CCSD(T)": 9.45}], "agreement": {"margin": 0.05, "all methods": {"on_each_member's_sign": {"agree": 2, "disagree": 0}, "on_each_pair's_order": {"agree": 1, "disagree": 0}}, "PBE0-D3(BJ) against ωB97M-V": {"on_each_member's_sign": {"agree": 2, "disagree": 0}, "on_each_pair's_order": {"agree": 1, "disagree": 0}, "mean_difference": -0.15, "mean_absolute_difference_as_percent_of_the_mean_size": 1.8, "mean_absolute_difference_in_changes_between_members_as_percent_of_their_mean_size": 1.7}, "r²SCAN-D4 against ωB97M-V": {"on_each_member's_sign": {"agree": 2, "disagree": 0}, "on_each_pair's_order": {"agree": 1, "disagree": 0}, "mean_difference": -0.215, "mean_absolute_difference_as_percent_of_the_mean_size": 2.6, "mean_absolute_difference_in_changes_between_members_as_percent_of_their_mean_size": 6.5}, "B2GP-PLYP-D3(BJ) against ωB97M-V": {"on_each_member's_sign": {"agree": 2, "disagree": 0}, "on_each_pair's_order": {"agree": 1, "disagree": 0}, "mean_difference": -0.185, "mean_absolute_difference_as_percent_of_the_mean_size": 2.2, "mean_absolute_difference_in_changes_between_members_as_percent_of_their_mean_size": 12.6}, "CCSD(T) against ωB97M-V": {"on_each_member's_sign": {"agree": 2, "disagree": 0}, "on_each_pair's_order": {"agree": 1, "disagree": 0}, "mean_difference": -0.065, "mean_absolute_difference_as_percent_of_the_mean_size": 1.3, "mean_absolute_difference_in_changes_between_members_as_percent_of_their_mean_size": 9.1}}}, {"quantity": "the adiabatic electron affinity, in eV", "methods_and_checks": ["Single points in PySCF, in a triple-zeta basis with diffuse functions (quadruple zeta for CCSD(T)), on ωB97X-D3(BJ) structures, with a shared spin–orbit shift and, unless the value is vertical, zero-point energy. A member may never have been made. Each ion has the lowest form that any start reached. Other isomers weren't searched for, and may lie lower. The check that follows covers only the members that are marked as within it. On 36 measured adiabatic electron affinities of transition metals' compounds (mostly oxides and carbonyls, with only two halides), ωB97M-V is off by a mean of 0.20 eV (9.8%), which passes the limit of 12% that was set beforehand, as do its trends."], "members": [{"member": "TaClBr3", "ωB97M-V": 2.15, "PBE0-D3(BJ)": 2.0, "r²SCAN-D4": 1.92, "B2GP-PLYP-D3(BJ)": 1.92, "CCSD(T)": 2.05}, {"member": "TaCl2Br3", "ωB97M-V": 2.89, "PBE0-D3(BJ)": 2.62, "r²SCAN-D4": 2.47, "B2GP-PLYP-D3(BJ)": 2.55, "CCSD(T)": 2.73}], "agreement": {"margin": 0.05, "all methods": {"on_each_member's_sign": {"agree": 2, "disagree": 0}, "on_each_pair's_order": {"agree": 1, "disagree": 0}}, "PBE0-D3(BJ) against ωB97M-V": {"on_each_member's_sign": {"agree": 2, "disagree": 0}, "on_each_pair's_order": {"agree": 1, "disagree": 0}, "mean_difference": -0.21, "mean_absolute_difference_as_percent_of_the_mean_size": 8.3, "mean_absolute_difference_in_changes_between_members_as_percent_of_their_mean_size": 16.2}, "r²SCAN-D4 against ωB97M-V": {"on_each_member's_sign": {"agree": 2, "disagree": 0}, "on_each_pair's_order": {"agree": 1, "disagree": 0}, "mean_difference": -0.325, "mean_absolute_difference_as_percent_of_the_mean_size": 12.9, "mean_absolute_difference_in_changes_between_members_as_percent_of_their_mean_size": 25.7}, "B2GP-PLYP-D3(BJ) against ωB97M-V": {"on_each_member's_sign": {"agree": 2, "disagree": 0}, "on_each_pair's_order": {"agree": 1, "disagree": 0}, "mean_difference": -0.285, "mean_absolute_difference_as_percent_of_the_mean_size": 11.3, "mean_absolute_difference_in_changes_between_members_as_percent_of_their_mean_size": 14.9}, "CCSD(T) against ωB97M-V": {"on_each_member's_sign": {"agree": 2, "disagree": 0}, "on_each_pair's_order": {"agree": 1, "disagree": 0}, "mean_difference": -0.13, "mean_absolute_difference_as_percent_of_the_mean_size": 5.2, "mean_absolute_difference_in_changes_between_members_as_percent_of_their_mean_size": 8.1}}}, {"quantity": "the peak of the total cross section for ionisation by electrons, in Å²", "methods_and_checks": ["The binary-encounter-Bethe (BEB) model, on PySCF's Hartree–Fock orbitals with its threshold moved to DFT's ionisation energy, or on G₀W₀'s levels from ωB97X-D3(BJ). Both have core potentials beyond Ne. On 1 measured peak cross section of a transition metal's compound, BEB on Hartree–Fock's levels is off by 0.30 Å² (2.0%), but that is too few to judge."], "members": [{"member": "TaClBr3", "BEB on Hartree–Fock's levels": 18.2, "BEB on G₀W₀'s levels": 20.8}, {"member": "TaCl2Br3", "BEB on Hartree–Fock's levels": 20.6, "BEB on G₀W₀'s levels": 23.9}], "agreement": {"BEB on G₀W₀'s levels against BEB on Hartree–Fock's levels": {"on_each_member's_sign": {"agree": 2, "disagree": 0}, "on_each_pair's_order": {"agree": 1, "disagree": 0}, "mean_difference": 2.95, "mean_absolute_difference_as_percent_of_the_mean_size": 15.2, "mean_absolute_difference_in_changes_between_members_as_percent_of_their_mean_size": 29.2}}}, {"quantity": "the mean static electronic polarisability, in Å³", "methods_and_checks": ["ωB97M-V without its VV10 term, in PySCF, with all electrons in x2c-TZVPPall and diffuse functions. The polarisability is the electronic part alone, from the dipole in small static fields. The check that follows covers only the members that are marked as within it. On 16 measured polarisabilities (of hydrides, halides, three metallocenes and OsO4), ωB97M-V is off by a mean of 0.31 Å³ (3.6%), which passes the limit of 6% that was set beforehand, as do its trends."], "members": [{"member": "TaClBr3", "ωB97M-V": 18.4}, {"member": "TaCl2Br3", "ωB97M-V": 20.7}]}]}